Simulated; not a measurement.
{"material": "amorphous As₂₆Se₄₆Te₂₈", "family": "selector and phase-change alloys", "design": {"base": "Se", "second": "Te", "second_percent": 28, "third": "As", "third_percent": 26, "fourth": null, "fourth_percent": 0}, "nominal_atomic_percent": {"As": 26.0, "Se": 46.0, "Te": 28.0}, "method": "One cell of this glass, which learned potentials quenched from the melt and DFT then relaxed. One cell's values scatter about the glass's. The melts were cooled under a load, which was chosen to bring six trial glasses near their measured densities. So fast a quench leaves more disorder than a real glass has, and the composition may really crystallise or unmix. VASP then calculated the cells in r²SCAN+rVV10 at one k-point, without spin. A cell counts as relaxed if no force is over 0.15 eV/Å. A learned potential proposes how the ions follow a strain or a field, and directions in which it slides are pinned. That can leave one cell's modulus a fifth too high. The moduli are Voigt's averages, an upper bound. Neighbours are counted within 0.4 Å of the sum of their covalent radii but not across four-membered rings, and their means are over the atoms. The mean bond length averages each kind of bond's median. The formation energy is from the elements' crystals and molecules, whose runs had their own cutoff and k-meshes, with no correction. The electrons' responses are plain r²SCAN's. The spectrum is of independent electrons on a finer mesh, with the empty bands raised by HSE06's shift. Tauc's line is fitted where α is 100,000 to 400,000 per cm. The index is at 1550 nm, from that spectrum alone. The index leaves out the defects' absorption, below the Tauc gap or under 0.25 eV in r²SCAN. A nearly gapless cell's index can be a fifth from the others'.", "check_against_measurements": {"summary": "Against measurements on chalcogenide films and glasses, this method's mean error, and its root-mean-square error in a change, were: density 3% low and 4% (32 cases, and 1 with no value); Young's modulus 14% low and 20% (32 cases); index 7% high and 11% (18 cases); dielectric constant κ 4% high and 24% (8 cases, and 2 with no value); Tauc gap 22% low and 29% (27 cases). Over amorphous materials of all sorts, they were 1% high and 2% for 50 bond lengths, and 1% high and 13% for 53 coordination numbers. Between like materials the Tauc gap did no better than predicting no change. There were too few cases to judge dielectric constant κ. No formation energy or thermal conductivity was compared.", "properties": {"density": {"bar": "met", "least_change_taken_as_resolved": "10%"}, "Young's modulus": {"bar": "missed, with an error in a change of 20%, against a bar of 13% and 44% for predicting no change", "least_change_taken_as_resolved": "22%"}, "refractive index": {"bar": "missed, with an error in a change of 11%, against a bar of 3.5% and 22% for predicting no change", "least_change_taken_as_resolved": "13%"}, "mean bond length": {"bar": "missed, with an error in a change of 2.7% among films, against a bar of 2% and 22% for predicting no change", "least_change_taken_as_resolved": "4%"}, "mean coordination number": {"bar": "missed, with an error in a change of 13% (15% among films), against a bar of 10% and 69% for predicting no change", "least_change_taken_as_resolved": "17%"}}, "failed": {"Tauc gap, between like materials": "an error in a change of 29%, against a bar of 9% and 24% for predicting no change"}}, "atoms_in_the_cell": {"As": 26, "Se": 46, "Te": 28}, "density_g_per_cm3": 4.856, "youngs_modulus_gpa": 15.266, "mean_coordination": 2.38, "mean_bond_length_angstrom": 2.538, "formation_energy_ev_per_atom": 0.033, "refractive_index": 3.424, "tauc_gap_ev": 1.013, "bulk_modulus_gpa": 14.415, "shear_modulus_gpa": 5.767, "hse06_gap_between_levels_at_gamma_ev": 1.162, "failures": ["It gave no response to a field. The electrons didn't reach self-consistency."], "structure_from_the_learned_potential": {"cubic_cell_side_angstrom": 14.575, "positions_angstrom": {"As": [[1.517, 0.349, 4.602], [13.801, 3.142, 3.953], [11.135, 3.914, 9.707], [5.804, 4.875, 7.601], [10.512, 12.926, 0.602], [5.07, 9.089, 1.378], [11.345, 10.853, 10.523], [2.404, 11.342, 10.264], [8.164, 8.16, 2.451], [8.232, 9.932, 11.586], [4.409, 13.455, 6.699], [14.065, 12.954, 14.048], [13.98, 0.439, 7.056], [6.203, 1.834, 3.746], [14.545, 3.557, 11.153], [13.605, 7.148, 9.352], [1.193, 8.203, 11.684], [12.82, 6.774, 2.205], [8.539, 10.109, 3.924], [3.108, 7.245, 4.505], [2.975, 0.58, 10.747], [7.426, 13.903, 8.448], [5.287, 8.616, 9.927], [9.653, 5.076, 6.463], [2.354, 11.102, 1.147], [2.481, 8.85, 7.62]], "Se": [[4.668, 12.02, 9.743], [4.306, 11.001, 2.638], [11.582, 5.118, 11.744], [8.272, 13.006, 14.447], [10.568, 10.528, 0.981], [5.997, 7.96, 3.488], [2.338, 9.37, 5.281], [13.452, 3.74, 8.947], [11.917, 7.881, 4.208], [8.071, 6.762, 5.707], [14.133, 7.704, 7.066], [14.125, 9.326, 10.263], [13.733, 12.725, 1.955], [7.314, 9.677, 0.76], [3.309, 1.362, 13.068], [1.756, 7.369, 2.531], [3.731, 13.988, 4.409], [1.274, 6.406, 10.056], [2.255, 4.454, 14.346], [10.883, 10.517, 3.303], [8.862, 8.971, 6.02], [11.187, 7.143, 0.55], [9.199, 11.988, 10.83], [9.107, 14.061, 4.162], [0.118, 13.22, 5.591], [11.767, 12.829, 13.132], [6.271, 6.52, 10.734], [0.417, 10.871, 13.451], [5.385, 3.196, 9.275], [2.026, 2.706, 10.123], [12.028, 10.898, 6.848], [10.098, 5.876, 8.681], [1.54, 1.613, 6.653], [4.864, 8.362, 7.57], [2.122, 13.521, 1.154], [0.383, 10.851, 2.666], [7.49, 9.326, 9.358], [10.517, 8.901, 11.647], [14.357, 7.053, 13.26], [11.057, 9.527, 8.524], [5.996, 0.684, 7.064], [2.113, 11.244, 7.896], [4.873, 2.507, 1.883], [7.613, 3.673, 6.569], [5.935, 11.694, 6.28], [8.398, 12.479, 6.762]], "Te": [[6.784, 13.909, 3.182], [4.23, 10.184, 13.224], [13.385, 1.436, 12.182], [3.455, 6.601, 13.733], [8.258, 1.196, 14.428], [1.973, 5.476, 6.155], [10.165, 1.096, 2.394], [1.381, 4.805, 2.214], [13.048, 9.007, 14.343], [4.225, 3.965, 5.648], [6.152, 5.69, 14.512], [5.851, 12.031, 12.019], [9.475, 1.117, 11.316], [11.084, 13.182, 7.608], [14.557, 1.836, 1.66], [12.661, 2.915, 14.451], [4.367, 4.846, 11.013], [12.76, 5.973, 5.743], [12.233, 1.659, 5.445], [5.402, 5.025, 2.522], [8.485, 3.156, 3.245], [9.077, 5.385, 12.217], [11.766, 4.35, 2.809], [0.924, 13.562, 10.668], [6.82, 1.45, 11.989], [8.884, 4.228, 0.193], [4.325, 14.19, 0.033], [9.307, 1.172, 8.548]]}}, "structure_relaxed_by_dft": {"cubic_cell_side_angstrom": 14.628, "positions_angstrom": {"As": [[1.652, 14.521, 4.492], [13.438, 3.021, 3.446], [10.941, 4.173, 9.766], [6.496, 4.881, 8.08], [10.987, 13.134, 0.868], [5.14, 8.65, 1.006], [11.49, 10.899, 10.555], [2.751, 11.384, 10.521], [8.244, 7.727, 2.466], [8.498, 9.854, 11.757], [4.433, 13.606, 7.273], [14.566, 12.987, 14.152], [14.192, 1.116, 6.791], [5.999, 1.447, 3.913], [14.545, 3.453, 10.884], [13.637, 7.288, 9.086], [1.035, 8.609, 11.405], [12.633, 6.704, 2.175], [8.341, 9.836, 3.804], [3.116, 6.994, 4.67], [2.753, 0.76, 10.748], [7.819, 13.517, 8.346], [5.32, 8.807, 10.05], [9.799, 5.017, 6.456], [3.132, 11.74, 0.809], [2.763, 8.668, 7.732]], "Se": [[4.849, 12.608, 10.541], [4.648, 10.638, 2.337], [11.155, 5.295, 11.914], [8.852, 13.193, 14.43], [10.615, 10.722, 1.141], [6.022, 7.58, 3.36], [2.705, 9.263, 5.406], [13.283, 4.182, 8.917], [11.702, 7.595, 4.269], [8.055, 6.502, 5.611], [14.401, 7.545, 6.794], [14.191, 9.59, 9.817], [14.247, 12.633, 1.966], [7.46, 8.811, 0.424], [2.388, 1.773, 12.917], [1.193, 7.022, 3.209], [3.907, 13.773, 4.904], [1.104, 6.56, 10.122], [2.251, 4.917, 14.561], [10.696, 10.475, 3.466], [8.61, 8.782, 5.98], [11.146, 7.433, 0.494], [9.375, 11.981, 11.033], [8.806, 14.085, 3.57], [0.396, 13.53, 6.311], [12.224, 13.005, 13.426], [5.233, 6.875, 11.655], [0.594, 10.806, 13.481], [6.059, 3.38, 9.921], [1.583, 2.421, 9.424], [12.203, 11.79, 7.118], [10.122, 6.117, 8.598], [1.382, 2.094, 5.462], [5.095, 7.985, 7.818], [3.378, 14.129, 1.488], [1.451, 11.218, 2.471], [7.65, 9.065, 9.629], [10.697, 8.797, 11.428], [14.24, 7.442, 13.232], [11.061, 10.062, 8.307], [6.249, 0.558, 7.568], [2.748, 11.124, 8.097], [4.012, 2.387, 2.968], [8.077, 3.389, 6.981], [5.796, 11.571, 7.068], [7.883, 12.317, 6.244]], "Te": [[6.525, 13.984, 2.409], [4.576, 9.694, 13.111], [13.129, 1.428, 11.781], [2.059, 7.37, 14.215], [8.461, 1.162, 14.137], [2.37, 5.49, 6.726], [9.881, 1.415, 2.238], [1.181, 4.632, 2.367], [13.035, 9.375, 14.565], [4.685, 4.013, 6.329], [5.452, 4.945, 14.611], [6.084, 12.032, 12.741], [9.482, 1.165, 11.311], [12.134, 13.712, 8.755], [14.196, 1.588, 1.277], [12.553, 2.972, 14.077], [4.114, 4.855, 10.581], [12.881, 5.815, 5.684], [12.091, 1.465, 5.092], [5.076, 4.86, 2.782], [7.778, 3.295, 2.911], [8.631, 5.899, 12.005], [11.412, 4.334, 2.371], [1.004, 13.397, 10.716], [6.838, 0.451, 11.603], [8.289, 4.521, 14.509], [4.386, 0.737, 14.101], [9.872, 0.693, 8.211]]}}, "run_times": ["melt and quench on a learned NEP in LAMMPS, and an anneal on PET-MAD-S 1.6, 6 runs (100 atoms): 668 to 1,091 s each on 4 vCPUs (AMD EPYC, Intel Xeon).", "r²SCAN+rVV10 relaxation in VASP, 6 runs (100 atoms): 685 to 2,432 s each on 16 vCPUs (AMD EPYC, Intel Xeon).", "r²SCAN response to a field in VASP (100 atoms): 2,535 s on 16 vCPUs (Intel Xeon).", "r²SCAN+rVV10 force constants in VASP (100 atoms): 778 s on 16 vCPUs (AMD EPYC).", "r²SCAN+rVV10 elastic constants in VASP, 6 runs (100 atoms): 889 to 1,461 s each on 16 vCPUs (AMD EPYC).", "HSE06 levels in VASP, 4 runs (100 atoms): 225 to 310 s each on 16 vCPUs (AMD EPYC).", "r²SCAN optical spectrum in VASP, 4 runs (100 atoms): 630 to 842 s each on 16 vCPUs (AMD EPYC).", "r²SCAN response to a field in VASP, with no result, 3 runs: 66 to 12,609 s each on 16 vCPUs (AMD EPYC, Intel Xeon)."]}